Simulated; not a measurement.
{"guest": "N", "face": "NiSi(111)", "about": "N in place of Si, from the face inwards. That bears on whether it gathers at the face of a growing film of NiSi, or is buried in it. The face was cut from the crystal with a = 5.16, b = 3.36, c = 5.60 Å, with Ni and Si outermost.", "method": "Plane-wave PAW DFT in VASP 6.6.1, with its usual datasets at 450 eV. rev-vdW-DF2 made the structures, from the proposals of the learned potential PET-MAD. RPBE, BEEF-vdW and r²SCAN+rVV10 are single points on those, with all lengths scaled to each one's own lattice. The face is an ideal one, in a small cell with no other defect, and energies are electronic unless they say otherwise. The slab is Ni36Si40, 10.7 Å thick with its lowest 26 atoms held, in a cell of 0.77 nm² by 24.3 Å. Its k-mesh is 2×3 shifted for structures and 4×5 shifted for energies, which are extrapolated from a Gaussian smearing of 0.2 eV, and have a dipole correction. The slab's runs have no spin, and each state was tested for a magnet from one start in rev-vdW-DF2. As the clean slab relaxed, an atom moved by 0.33 Å from the ideal cut. Against rev-vdW-DF2's, lengths are +1.0% in RPBE, +0.5% in BEEF-vdW, -0.8% in r²SCAN+rVV10. The guest is counted from NH3 less 3/2 H2, in the gas, and the atom that it replaces from solid Si, which needn't be in equilibrium with this compound.", "search": "One Si atom was replaced in each of 4 of its planes. At each site, PET-MAD relaxed 32 starts up to 1.5 Å off the site, and DFT the lowest one or two that stayed within 2.4 Å of it and left the other atoms on theirs. Any structure in which whole planes of the film had slid was set aside, even if lower, since these values are for the unfaulted film. The guest may be lower between the atoms, on top of the face, or where a neighbour has filled the site, none of which is sought here, and nor is any barrier.", "known_errors": ["Our check against measurements, mostly quoted ones, had only lone atoms in pure metals, with no halogen and only two on a lattice site. It added the interstitials' zero-point energies. For the deepest H's energy against the enthalpy of solution in the bulk, in 14 cases (H), rev-vdW-DF2 was off by a mean 0.11 eV (24% of their mean size), and by 21% in the changes between them, which met our mark. The first figure is 42% in RPBE, 52% in BEEF-vdW and 23% in r²SCAN+rVV10. For the face's state against the deepest, beside the enthalpy of segregation, in 15 cases (C, S, Si and H), rev-vdW-DF2 was off by a mean 0.29 eV (23% of their mean size), and by 56% in the changes between them, which missed our mark. The first figure is 25% in RPBE, 25% in BEEF-vdW and 30% in r²SCAN+rVV10. Those on a lattice site were off by 0.70 eV (50%) and 0.75 eV (79%), against measurements that we had marked beforehand as weak.", "In random samples, the differences between a case's states and tops moved by a mean 0.01 eV (1% of their mean size) and at most 0.10 eV, in 174 cases, with two more k-points each way in rev-vdW-DF2. Lone atoms' formation energies then moved by a mean 0.01 eV (1% of their mean size) and at most 0.14 eV, in 171 cases. The Bader charges' grid wasn't tested.", "Our DFT code, a second code with its own datasets, differed on the energies between states and tops by a mean 0.02 eV (1% of their mean size) and at most 0.14 eV, in 122 cases, and in r²SCAN+rVV10 by a mean 0.02 eV (1% of their mean size) and at most 0.15 eV, in 122 cases. It didn't repeat the formation energies.", "On lattice sites, a larger slab moved those differences in rev-vdW-DF2 by a mean 0.11 eV (13% of their mean size) and at most 0.53 eV, in 18 cases, and the formation energies by a mean 0.09 eV (5% of their mean size) and at most 0.59 eV, in 20 cases.", "Between the atoms, a larger slab moved those differences in rev-vdW-DF2 by a mean 0.08 eV (4% of their mean size) and at most 0.37 eV, in 9 cases, and the formation energies by a mean 0.05 eV (4% of their mean size) and at most 0.20 eV, in 9 cases.", "With three times the starts, on the same potential, 1 of 119 states and 1 of 15 tops were new or over 0.05 eV lower."], "sites": [{"site_under_the_outermost_atoms_Å": 0.0, "the_guest_lies": "beside or over the vacancy, rather than in it", "formation_energy_eV": {"rev-vdW-DF2": 1.46, "RPBE": 1.57, "BEEF-vdW": 1.27, "r²SCAN+rVV10": 1.5, "range": "0.30 eV, 21% of their mean size", "signs": "agree"}, "energy_over_that_at_4.9_Å_eV": {"rev-vdW-DF2": -2.38, "RPBE": -2.53, "BEEF-vdW": -2.51, "r²SCAN+rVV10": -2.54, "range": "0.16 eV, 6% of their mean size", "signs": "agree"}, "in_rev-vdW-DF2": {"move_off_the_site_Å": 2.36, "height_over_the_clean_face's_outermost_atoms_Å": 0.29, "nearest_neighbours_Å": {"Si": [1.7, 1.71], "Ni": [2.12]}, "bader_charge_e": -1.88, "largest_move_of_a_film_atom_Å": 0.26, "it_and_its_neighbours_Å": "N 0.00 0.00 0.29; Si 1.17 1.09 -0.28; Si -1.61 0.08 -0.28; Ni 0.15 -0.77 -1.68"}}, {"site_under_the_outermost_atoms_Å": 0.3, "the_guest_lies": "beside or over the vacancy, rather than in it", "formation_energy_eV": {"rev-vdW-DF2": 1.79, "RPBE": 1.93, "BEEF-vdW": 1.6, "r²SCAN+rVV10": 1.86, "range": "0.33 eV, 18% of their mean size", "signs": "agree"}, "energy_over_that_at_4.9_Å_eV": {"rev-vdW-DF2": -2.05, "RPBE": -2.17, "BEEF-vdW": -2.18, "r²SCAN+rVV10": -2.18, "range": "0.13 eV, 6% of their mean size", "signs": "agree"}, "in_rev-vdW-DF2": {"move_off_the_site_Å": 2.03, "height_over_the_clean_face's_outermost_atoms_Å": 0.3, "nearest_neighbours_Å": {"Si": [1.75, 1.76], "Ni": [2.1]}, "bader_charge_e": -1.8, "largest_move_of_a_film_atom_Å": 0.36, "it_and_its_neighbours_Å": "N 0.00 0.00 0.30; Si -0.80 1.34 -0.48; Si -0.64 -1.53 -0.31; Ni 1.60 1.06 -0.55"}}, {"site_under_the_outermost_atoms_Å": 2.5, "the_guest_lies": "in the site", "formation_energy_eV": {"rev-vdW-DF2": 3.68, "RPBE": 4.03, "BEEF-vdW": 3.71, "r²SCAN+rVV10": 3.91, "range": "0.35 eV, 9% of their mean size", "signs": "agree"}, "energy_over_that_at_4.9_Å_eV": {"rev-vdW-DF2": -0.16, "RPBE": -0.07, "BEEF-vdW": -0.07, "r²SCAN+rVV10": -0.13, "range": "0.09 eV, 84% of their mean size", "signs": "agree"}, "in_rev-vdW-DF2": {"move_off_the_site_Å": 0.78, "height_over_the_clean_face's_outermost_atoms_Å": -2.44, "nearest_neighbours_Å": {"Si": [1.9, 1.98], "Ni": [1.94, 1.97, 2.13]}, "bader_charge_e": -1.53, "largest_move_of_a_film_atom_Å": 0.6, "it_and_its_neighbours_Å": "N 0.00 0.00 -2.44; Si -1.47 -1.03 -3.08; Ni 0.82 -1.60 -3.18; Ni -0.45 1.09 -0.86; Si 0.44 -1.13 -0.88; Ni 1.45 0.80 -3.78"}}, {"site_under_the_outermost_atoms_Å": 4.9, "the_guest_lies": "in the site", "formation_energy_eV": {"rev-vdW-DF2": 3.84, "RPBE": 4.1, "BEEF-vdW": 3.78, "r²SCAN+rVV10": 4.04, "range": "0.32 eV, 8% of their mean size", "signs": "agree"}, "in_rev-vdW-DF2": {"move_off_the_site_Å": 0.71, "height_over_the_clean_face's_outermost_atoms_Å": -5.01, "nearest_neighbours_Å": {"Si": [1.92, 1.93], "Ni": [1.96, 2.06]}, "bader_charge_e": -1.5, "largest_move_of_a_film_atom_Å": 0.38, "it_and_its_neighbours_Å": "N 0.00 0.00 -5.01; Si -1.44 -1.10 -5.66; Si 0.46 -0.96 -3.40; Ni 0.86 -1.66 -5.60; Ni 1.47 0.73 -6.25"}}], "doubts": ["Some of these results are doubtful; see the notes after them."], "notes_on_the_results": {"doubts": ["The state at 2.5 Å isn't the lowest that was found. A structure with the guest over 2.4 Å from the site lies 0.58 eV lower, in rev-vdW-DF2 on the structures' mesh, and such structures weren't sought for themselves."]}, "run_times": ["rev-vdW-DF2 single points on a crystal at several volumes in VASP, 2 runs (2 to 8 atoms): 395 to 1,259 s each on 16 vCPUs (AMD EPYC).", "RPBE single points on a crystal at several volumes in VASP, 2 runs (2 to 8 atoms): 23 to 200 s each on 16 vCPUs (AMD EPYC).", "BEEF-vdW single points on a crystal at several volumes in VASP, 2 runs (2 to 8 atoms): 395 to 592 s each on 16 vCPUs (AMD EPYC).", "r²SCAN+rVV10 single points on a crystal at several volumes in VASP, 2 runs (2 to 8 atoms): 367 to 719 s each on 16 vCPUs (AMD EPYC).", "a search with the learned potential PET-MAD, 5 runs (76 atoms): 60 to 128 s each on 16 vCPUs (AMD EPYC).", "rev-vdW-DF2 relaxation of a slab in VASP, with the learned potential PET-MAD choosing the steps, 9 runs (76 atoms): 499 to 963 s each on 16 vCPUs (AMD EPYC, Intel Xeon).", "rev-vdW-DF2 single point on a slab in VASP, with Bader's charges by critic2, 6 runs (76 atoms): 567 to 1,148 s each on 16 vCPUs (AMD EPYC).", "RPBE, BEEF-vdW and r²SCAN+rVV10 single points on a slab in VASP, 5 runs (76 atoms): 2,608 to 5,060 s each on 16 vCPUs (AMD EPYC).", "rev-vdW-DF2 test for spin in VASP, 5 runs (76 atoms): 3,735 to 6,331 s each on 16 vCPUs (AMD EPYC, Intel Xeon).", "rev-vdW-DF2 relaxation of a molecule, and its single points in four functionals, in VASP, 2 runs (2 to 4 atoms): 132 to 197 s each on 16 vCPUs (AMD EPYC, Intel Xeon)."]}